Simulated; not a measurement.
{"formula": "YFe4In", "space_group": "F-43m", "property": "electric field gradients and quadrupole couplings", "method": {"name": "r²SCAN", "program": "dft", "known_error": "In our tests on 74 crystals, none a known magnet or with a U, 83 quadrupole couplings lay typically 10% from the measured ones, but small ones can be far off, and in four salts with nearly degenerate d orbitals Fe's Mössbauer splittings were mostly 1.6 to 3 times too large."}, "notes": ["The gradients are for atoms at rest. Vzz is the tensor's principal value of largest size.", "Spin–orbit coupling is left out, which can move the gradients at and beside In. In our tests it moved some heavy elements' by next to nothing, and Bi's in Bi₂Se₃ by over half.", "The gradients are those of the magnetic state, whose order, uneven filling of the orbitals or slight distortion can give a site a gradient or an asymmetry that the structure's symmetry forbids. Where it makes a site's atoms differ, the largest is given.", "The remaining notes are on the crystal's structure and ground state.", "r²SCAN puts the magnetic metals Cr, Fe and Co too low in energy beside many of their compounds, so one that has been made can seem unstable, most of all where that element is among its competing phases.", "r²SCAN can give a metal moments that are too large, or that the real one lacks, and can choose the wrong order."], "structure": {"cell": {"a": 7.255}, "sites": [["Y", "4a", 0, 0, 0], ["Fe", "16e", 0.6251, 0.6251, 0.6251], ["In", "4c", 0.25, 0.25, 0.25]], "relaxed_in": "r²SCAN", "starting_structure": "a calculated one from the Alexandria database"}, "values": {"sites": {"Y": {"Vzz_1e21_V_per_m2": 0.0}, "Fe": {"Vzz_1e21_V_per_m2": -7.55, "asymmetry": 0.0, "Vzz_axis": "along ⟨111⟩"}, "In": {"Vzz_1e21_V_per_m2": 0.0}}}, "ground_state": {"method": "r²SCAN", "program": "dft", "energy_above_hull_meV_per_atom": 180, "magnetic_order": "ferromagnetic"}, "notes_on_the_results": {"notes": ["Among the atoms of Fe, Vzz lies along 4 different directions.", "By Löwdin's projections, Fe's d orbitals hold 6.72 electrons, and dxy + dx²−y² − (dxz + dyz)/2 − dz² is −0.06, with z along the axis of Vzz. These counts move charge from anions to cations, so they compare only between sites with like neighbours, and to about 0.03 electron. A positive imbalance makes Vzz more positive, but uneven p orbitals, which aren't counted, often outweigh it."]}, "run_times": {"this_property": ["r²SCAN single point with electric field gradients (6 atoms, 16×16×16 k-mesh, spin-polarised): 37 s on 16 vCPUs (Intel Xeon).", "r²SCAN single point with electric field gradients (6 atoms, 2,000 k-points, spin-polarised): 1.7 min on 4 vCPUs (Intel Xeon).", "r²SCAN single point (6 atoms, 1,024 k-points, spin-polarised): 61 s on 4 vCPUs (Intel Xeon).", "Together these used 21 vCPU-minutes."]}}